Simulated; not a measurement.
{"formula": "FrRb3I4", "space_group": "Cmmm", "property": "spin–orbit splittings at the band edges", "method": {"name": "r²SCAN with spin–orbit coupling", "program": "dft", "known_error": "In our tests on 11 semiconductors with no atom heavier than tellurium, r²SCAN's split-off energies were typically 5% under the measured ones (in Carrier and Wei, arXiv:cond-mat/0403409), while its gaps are usually too narrow, and its spin splittings have had only one test against measurement (Sakano et al., arXiv:1205.3005)."}, "notes": ["The bands, and so the gap, were made self-consistent with spin–orbit coupling, with no atom moved.", "The crystal has an inversion, which with time reversal keeps every level twofold, so no band's spins are split.", "The remaining notes are on the crystal's structure and ground state.", "Nearly all the compounds of Fr from which the hull is built are copies of like elements' compounds, so a missing competing phase is likelier than usual.", "The gap of a halide in r²SCAN+rVV10 is typically 25 to 35% too narrow, by our tests.", "With spin–orbit coupling a gap in r²SCAN+rVV10 is usually too narrow, so it needn't be nearer the real one than the gap without."], "caution": "Some of these results are doubtful; see the notes after them.", "structure": {"cell": {"a": 10.558, "b": 14.886, "c": 5.246}, "sites": [["Fr", "2a", 0, 0, 0], ["Rb", "2b", 0.5, 0, 0], ["Rb", "4f", 0.25, 0.25, 0.5], ["I", "4h", 0.2643, 0, 0.5], ["I", "4i", 0, 0.257, 0]], "relaxed_in": "r²SCAN+rVV10", "starting_structure": "a guess, made by putting other elements into another crystal's structure, with its cell estimated from like compounds, by learned potentials and a fit to DFT's volumes"}, "values": {"r²SCAN_gap_without_the_coupling_eV": 4.37, "r²SCAN_gap_with_the_coupling_eV": 4.05, "valence_top_at": "Γ", "conduction_bottom_at": "Γ", "valence_spin_splitting_meV": 0, "valence_spin_splitting_coefficient_α_eV_Å": 0, "conduction_spin_splitting_meV": 0, "conduction_spin_splitting_coefficient_α_eV_Å": 0}, "ground_state": {"method": "r²SCAN+rVV10", "program": "dft", "energy_above_hull_meV_per_atom": 21, "magnetic_order": "none"}, "notes_on_the_results": {"notes": ["Without the coupling, the valence edge at Γ has three levels within 21 meV. With it, the second pair of levels there lies 28 meV lower than the first, and the third 243 meV lower. The closest fit to one threefold level has a split-off energy of 228 meV. That doesn't count as a value, since without the coupling another level lies only 208 meV beyond them, and may be among those pairs.", "Without the coupling, the conduction edge isn't a threefold level that lies clear of the other bands, so it gets no split-off energy."]}, "run_times": {"this_property": ["r²SCAN single point, 2 runs (8 atoms): 15 s (32 k-points) and 25 s (96 k-points) on 4 vCPUs (Intel Xeon).", "r²SCAN single point with band energies, 2 runs (8 atoms, 32 k-points): 17 s (bands at 4 k-points) and 39 s (bands at 52 k-points) on 4 vCPUs (Intel Xeon).", "r²SCAN+SOC single point with band energies (8 atoms, 32 k-points, with a search for the band edges over many further k-points): 2.4 min on 16 vCPUs (Intel Xeon).", "Together these used 45 vCPU-minutes."]}}